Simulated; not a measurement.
{"formula": "GaAlSb2", "space_group": "P-4m2", "property": "point defect", "of": {"defect": "Mg on Ga's site"}, "method": {"name": "r²SCAN+rVV10 supercell at one k-point, searched from several starting structures in PBEsol, corrected for its size, and set against HSE06's band edges, with the energies of the states that are stable or nearly so from a larger supercell of 96 atoms", "program": "VASP 6.6.1, with our DFT code for the band edges and the permittivity, and pydefect 0.10.1 for the correction", "known_error": "Twenty-four acceptors' levels were 0.26 eV from measured ones on average, and mostly too deep; formation energies were 0.5 eV off for Schottky and Frenkel pairs, nearly all in halides, and a like calculation of neutral oxygen vacancies was 0.8 eV off; those tests had no larger supercell, with which 21 acceptors' error fell from 0.22 to 0.16 eV."}, "notes": ["Charges from +1 to −1 were calculated, in a supercell of 48 atoms whose images lie 11.5 Å apart. There, at one mean-value k-point, away from Γ, VASP relaxed seven defect structures with PBEsol, and then, with r²SCAN+rVV10, the best at each charge that the defect held. A relaxation stops, often at its first step in the second functional, once it is predicted to gain under 4 meV more in the first or 8 meV in the second, and that gain is counted. One that runs out of steps may have up to 50 meV left. The size correction (after Kumagai and Oba) uses a static permittivity of 13.6.", "Only the nearest neighbours are listed, so longer bonds may be left out.", "The remaining notes are on the crystal's structure and ground state.", "Without spin–orbit coupling, a narrow gap in r²SCAN+rVV10 of a compound of Sb, Te, Hg or Tl can be too wide as well as too narrow.", "With spin–orbit coupling a gap in r²SCAN+rVV10 is usually too narrow, so it needn't be nearer the real one than the gap without."], "caution": "Some of these results are doubtful; see the notes after them.", "values": {"host_band_gap_eV": 1.1, "stable_charges": [0, -1], "transition_levels": [{"charges": "0/-1", "above_valence_band_eV": 0.02, "below_conduction_band_eV": 1.08, "kind": "shallow acceptor"}], "formation_energy_with_fermi_level_at_valence_band_top_eV": {"0": 0.84, "-1": 0.86}, "formation_energy_with_fermi_level_in_mid_gap_eV": 0.31, "growth_for_these_energies": {"favours_the_defect": "most", "chemical_potentials_from_elements_at_0_K_eV": {"Mg": -0.82, "Ga": -0.41}, "in_equilibrium_with": ["elemental Sb", "solid AlSb from the Materials Project", "solid Mg₃Sb₂ from the Materials Project"]}}, "structure": {"cell": {"a": 4.338, "c": 6.129}, "sites": [["Ga", "1a", 0, 0, 0], ["Al", "1c", 0.5, 0.5, 0.5], ["Sb", "2g", 0, 0.5, 0.2487]], "relaxed_in": "r²SCAN+rVV10", "starting_structure": "an ordered model of a disordered alloy, made by putting other elements into a structure from the Materials Project or the Crystallography Open Database and relaxing it with the learned potential PET-OMat"}, "ground_state": {"method": "r²SCAN+rVV10", "program": "our DFT code", "energy_above_hull_meV_per_atom": 4, "magnetic_order": "none"}, "notes_on_the_results": {"notes": ["Aligned by the mean electrostatic potential, HSE06's valence-band top lies 0.17 eV below r²SCAN+rVV10's, and its conduction-band bottom 0.20 eV above r²SCAN+rVV10's, whose gap is 0.73 eV with the supercell's settings. These values leave out spin–orbit coupling, which narrows the ground state's gap by 0.21 eV. Unless it is said below, a deep level stays put while those edges move, so its depth changes by that edge's shift.", "With r²SCAN+rVV10, VASP also relaxed the states that are stable or nearly so in a larger supercell, of 96 atoms whose images lie 15.0 Å apart, and corrected them likewise. That changed their energies by −0.01 eV at −1. The results include those changes, while the structures and any other state's energy are the first cell's. Counting from the valence-band top, the first cell alone gave (0/−1) shallow, about 0.022 eV from the valence-band top by a hydrogen-like model.", "The level (0/−1) is shallow: no deeper state of its hole was found by a search that began in PBEsol, and a hydrogen-like model with a calculated band mass of 0.3 free-electron masses binds it by roughly 0.022 eV.", "At a charge of −1, it has 4 Sb at 2.74 Å, where Ga had 4 Sb at 2.65 Å.", "These energies put the crystal 4 meV per atom above its competing phases of other formulas, which is within the functional's error, so it is taken as level with them, which narrows the chemical potentials' range or fixes them.", "With the Fermi level less than 0.23 eV below the conduction-band bottom its energy is below zero, so it would form until it had pushed the Fermi level back.", "Another form of this crystal is 1 meV per atom lower, so this one may be unstable to a distortion that this supercell can't hold."]}, "run_times": {"this_property": ["Our DFT code, r²SCAN single point, 2 runs (4 atoms): 5 s (72 k-points) and 13 s (360 k-points) on 4 vCPUs.", "Our DFT code, r²SCAN single point with band energies, 5 runs (4 atoms, 245 k-points): from 7 s (bands at 7 k-points) to 17 s (bands at 100 k-points) on 4 vCPUs, summing to 53 s.", "Our DFT code, HSE06 single point with band energies (4 atoms, 108 k-points, bands at 2 k-points): 31 s on 16 vCPUs (Intel Xeon).", "Our DFT code, r²SCAN DFPT Γ-point phonons, permittivity and Born charges with their ground state (4 atoms, 245 k-points, 1,568-point k-mesh for the density and further k-points of its own for the field's response): 66 s on 16 vCPUs (Intel Xeon).", "pydefect, finite-size charge corrections, 7 runs: 2 to 3 s each on 4 vCPUs, summing to 15 s.", "Its runs, timed or not, include those on the perfect crystal, and any on an element, but not those behind its hull of competing phases."]}}